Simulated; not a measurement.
{"title": "A matched pair for the selective deposition of HfO₂: HfCp₂Me₂, with butanal as the inhibitor, on Ru(0001) and on HfO₂", "precursor": "HfCp₂Me₂ [bis(cyclopentadienyl)dimethylhafnium]", "inhibitor": "butanal", "co-reactant": "H₂O [water]", "series": ["Selective deposition: each precursor, after butanal, on two surfaces. The first is bare Ru(0001), and the second is amorphous HfO₂ with 6.7 OH per nm²", "Selective deposition: HfCp₂Me₂ [bis(cyclopentadienyl)dimethylhafnium], after each inhibitor, on two surfaces. The first is bare Ru(0001), and the second is amorphous HfO₂ with 6.7 OH per nm²"], "method": "Plane-wave PAW DFT, on periodic slabs. Learned potentials quenched any glass and proposed the poses and paths, and r²SCAN+rVV10 refined the lowest, so it gives the structures, bond lengths and charges. The other functionals' energies are single points on those structures, with hybrids only where the slab has a gap. A lower pose or path may exist, and only a few sorts of first reaction were searched. On a layer those were up to three sorts at what is left of the surface, and one attack on the inhibitor.", "known_errors": "Such calculations failed our test of whether they predict a measured selectivity. A kinetic rule, which we fixed beforehand, turned their energies into a call of growth on one surface, on the other, or with no selectivity. It was right for 22 of 50 published cases (44%), where always saying “no selectivity” is right for 25. Of the 25 selective cases it got 6 and had 3 backwards, and it called 9 of the other 25 selective. Where all the functionals agreed it was right for 19 of 38. On 24 further cases it got 11, as does that same guess. This tests the slabs, the energies and that rule together, and says nothing of any one energy's accuracy. The simpler comparisons of rates that are given here weren't tested themselves, and neither they nor the methods' agreement should be read as a forecast of whether or where a film grows. Each surface is one small, ideal patch, which is taken to stay as it is. A rate is that of the most reactive site that was found, however scarce, so a face with few such sites can seem as reactive as one with many. Steps, grain boundaries, dirt, later reactions, the precursor's decomposition in the gas and the growth of nuclei are left out, so a ratio of first steps' rates isn't a film's selectivity. This method's transition states missed our check against measurements: r²SCAN+rVV10 put 18 of 19, mostly of small molecules on silicon and metals, lower against the gas than experiments do, and was off by 0.38 eV on average (76% of their mean size, or 3.7 decades in a rate at 250 °C), and rev-vdW-DF2 by 0.30 eV (59%). A second check judged r²SCAN+rVV10's mean errors by pass marks that we fixed beforehand. Its measurements are mostly of small molecules, and its desorptions mostly of weakly bound ones, near 200 K. The 55 free-energy barriers to desorption from metals were 22% off, mostly too high, which passes, but is no better than guessing one value for all (rev-vdW-DF2 was 30% off, mostly too low, and misses). Without Au and Ag r²SCAN+rVV10's error is 32%, which would miss. The 31 on bare oxides and graphite were 18% off, which passes (rev-vdW-DF2 was 29% off, and misses). The 20 prefactors of desorption were 1.5 decades off, mostly too high, which only just passes, but is no better than guessing one value for all. The 16 free-energy barriers to a first reaction on metals were 26% off, mostly too low, which misses (rev-vdW-DF2 was 26% off, mostly too low, and misses). The 14 free-energy barriers to a layer's decomposition on metals were 51% off, mostly too high, which misses, and is no better than guessing one value for all (rev-vdW-DF2 was 50% off, and misses). The worst was four times too high, in a perfect layer that left its fragments no free site, and 3 more layers gave no value. The 10 chances that a precursor reacts at a collision were 4.2 decades off, too high in 8, which misses, and is no better than guessing one value for all (rev-vdW-DF2 was 4.0 decades off, too high in 8, and misses). About half of those references are our estimates from the dose that saturates a face, whereas the calculation is for its best site. The 12 chances that H₂ or CH₄ reacts at a collision with a metal were 1.6 decades off, too high in 12, which passes (rev-vdW-DF2 was 1.0 decades off, too high in 10, and passes). The 43 full layers' densities were 27% off, which misses. On metals the outcome was right for 42 of 43 molecules that react on heating, and 18 of 27 that leave whole, which misses. Another 5 of its slowest cases hadn't ended. No rate was checked for a precursor of Mo, Ru or Hf, on a native oxide, or for any precursor on a layer.", "definitions": "Energies are electronic ones, in eV, with no zero-point term. A binding energy, a top and a reaction energy count from the surface and the molecule apart, and are negative where they lie lower. A reaction's top is its highest saddle, or what stands in for one, and its products may lie higher still. Its barrier is that top above the whole molecule's bound state, as it's given. No barrier was searched between that state and the gas or a path's start, so the desorption barrier is taken as the binding's size. A reaction's values are those of the site where its path was followed, and its product may lie lower at another. A table of the fastest reaction's rates takes each method's own fastest at each temperature. But on a layer each reaction's way in from the gas was followed too, and gives the top where it's the harder step. A layer's loss counts from the intact layer, with any co-reactant apart. It's that of one of the better-held molecules, so a weaker one may go sooner, and the last ones later. A method that has no value for it is given r²SCAN+rVV10's in the fates. Those and the uptakes are a freshly dosed layer's, before any co-reactant. A star marks what is bound to the surface, and ·H a molecule or ligand that has taken up a hydrogen.", "rates": {"about": "Rates are by transition-state theory, from each named method's energies on r²SCAN+rVV10's structures, with a value for each temperature. The spread is the range of the methods' logarithms. rev-vdW-DF2 and optB88-vdW are close kin, so their agreement shows little. Gases are ideal, with their translation, rigid rotation, symmetry number and spin. Calculated vibrations are r²SCAN+rVV10's harmonic ones, of the whole molecule and of the surface's light atoms that it engages. A small imaginary one counts as real, and any under 50 cm⁻¹ is raised to that. Estimated vibrations come from a rule of ours, which turns a gas's rigid motions into soft vibrations and is fitted to calculated ones, so their prefactors are only typical ones. On 919 calculated states, most of them outside that fit, it misses the free energy's thermal part by 12% on average (about 13-fold in a rate at 280 °C), and by far more with bulky ligands, so it's shifted to match a like calculated state where there is one. For a bulky precursor that is bonded or reacting on an insulator's layer, that shift instead comes from fits of ours to how tightly its structure is held, made on about 4,000 calculated states. With each face left out in turn, they miss those states' thermal part by 5% on average (about threefold in a rate at 250 °C). They're less sure in the most crowded states, and at a top that is no saddle. On a conductor's layer the same fits are used, and are less sure, since they were made on insulators. They're corrected there by half of their mean miss on the clean face, for that precursor or else for others. Every site is taken to cover 0.2 nm², to match the calculated one, to ignore its neighbours and to trap each molecule that strikes it while it's empty. Desorption follows from that by detailed balance. “At once” marks a constant over kT/h, about 10¹³ s⁻¹, where this theory fails and no spread is given. A reaction's rate is how fast an unreacted site is converted for good, if that were its only reaction. A product can fall back until its by-product leaves, or until a further step uses it up, which is assumed to take a second. Only the time that a site spends unreacted is counted, so a rate can exceed that step's. A layer's group that leaves as a molecule counts as lost only once it's in the gas. An H atom that splits off an arriving molecule on a metal is assumed not to return. The rate includes the wait for a molecule, so it can't exceed the collisions, and methods that all reach that limit may still differ on the barrier. Tunnelling, other conformers and a weakly bound molecule's free gliding are left out, so the spread isn't the whole error. These are single steps on an ideal face, and not rates of growth.", "celsius": [150, 250, 350], "pressures_Pa": {"precursor": 10, "inhibitor": 100, "co-reactant": 100}}, "surfaces": {"Ru(0001)": {"is": "bare Ru(0001)", "work_function_eV": {"r²SCAN+rVV10": 5.15}}, "HfO₂": {"is": "amorphous HfO₂ with 6.7 OH per nm²", "note": "This is one patch of 1.2 nm² of one glass, whose sites differ from each other and from other patches'.", "slab's_band_edges_from_the_vacuum_eV": {"r²SCAN+rVV10": {"highest_filled": -5.69, "lowest_empty": -1.4}, "HSE06-D3(BJ)": {"highest_filled": -6.39, "lowest_empty": -1.07}}}}, "inhibitor_on_the_clean_surfaces": {"Ru(0001)": {"whole_molecule": {"shortest_distances_Å": {"its C to the face's Ru": 2.16, "its O to the face's Ru": 2.12, "its H to the face's Ru": 1.82}, "its_most_stretched_bond": "C–O, by 12%", "bader_charge_of_the_bound_molecule_e": -0.56, "binding_energy_eV": {"r²SCAN+rVV10": -1.67, "rev-vdW-DF2": -1.35, "optB88-vdW": -1.28, "spread": "0.39 eV (23%)"}, "vibrations": "calculated", "desorption": {"log10_prefactor_per_second_at_250_C": 18.3, "log10_rate_constant_per_second": {"r²SCAN+rVV10": [-1.5, 4.8], "rev-vdW-DF2": [2.2, 7.4], "optB88-vdW": [3.1, 6.0, 8.0]}}}, "fastest_reaction_by_r²SCAN+rVV10_at_250_C": {"equation": "butanal → C₄H₇O* + H*, by C–H scission", "doubts": ["Some of these results are doubtful; see the notes after them."], "sort": "scission of one of its C–H bonds", "lengths_at_its_top_Å": {"C–H, parting": 1.49}, "bader_charge_of_the_gas's_atoms_at_its_end_e": -0.89, "barrier_eV": {"r²SCAN+rVV10": 0.11, "rev-vdW-DF2": 0.15, "optB88-vdW": 0.22, "spread": "0.11 eV (100%)"}, "top_eV": {"r²SCAN+rVV10": -1.56, "rev-vdW-DF2": -1.21, "optB88-vdW": -1.06, "spread": "0.50 eV (32%)"}, "reaction_energy_eV": {"r²SCAN+rVV10": -2.26, "rev-vdW-DF2": -1.88, "optB88-vdW": -1.74, "spread": "0.52 eV (23%)"}, "vibrations": "calculated", "log10_prefactor_per_second_at_250_C": 13.0, "notes_on_the_results": {"doubts": ["Its reaction energy is that of a lower form of the product, to which no way was calculated."]}}, "log10_rate_of_the_fastest_reaction_per_site_per_second": {"r²SCAN+rVV10": [5.5, 5.4, 5.4], "rev-vdW-DF2": [5.5, 5.4, 5.4], "optB88-vdW": [5.5, 5.4, 5.4], "spread": [0.0, 0.0, 0.0]}}, "HfO₂": {"cell": "1.19 nm², 105 atoms before the gas, 1×1 k-points and 540 eV", "whole_molecule": {"shortest_distances_Å": {"its O to the face's Hf": 2.38}, "bader_charge_of_the_bound_molecule_e": 0.0, "binding_energy_eV": {"r²SCAN+rVV10": -1.22, "rev-vdW-DF2": -1.01, "optB88-vdW": -1.24, "HSE06-D3(BJ)": -1.23, "ωB97M-V": -1.28, "spread": "0.27 eV (22%)"}, "vibrations": "calculated", "desorption": {"log10_prefactor_per_second_at_250_C": 17.8, "log10_rate_constant_per_second": {"r²SCAN+rVV10": [4.5, 7.1, 8.8], "rev-vdW-DF2": [7.0, 9.1, 10.5], "optB88-vdW": [4.4, 7.0, 8.7], "HSE06-D3(BJ)": [4.5, 7.0, 8.7], "ωB97M-V": [3.9, 6.5, 8.3], "spread": [3.1, 2.6, 2.2]}}}, "fastest_reaction_by_r²SCAN+rVV10_at_250_C": {"equation": "butanal → C₄H₇O* + H*, as an enolate", "doubts": ["Some of these results are doubtful; see the notes after them."], "sort": "loss of a proton from the carbon next to its C=O", "lengths_at_its_top_Å": {"C–H, parting": 1.37, "H–O, forming": 1.28, "O–Hf, forming": 2.19}, "bader_charge_of_the_gas's_atoms_at_its_end_e": -0.1, "barrier_eV": {"r²SCAN+rVV10": 0.86, "rev-vdW-DF2": 0.85, "optB88-vdW": 0.95, "HSE06-D3(BJ)": 0.96, "ωB97M-V": 1.2, "spread": "0.35 eV (41%)"}, "top_eV": {"r²SCAN+rVV10": -0.36, "rev-vdW-DF2": -0.16, "optB88-vdW": -0.28, "HSE06-D3(BJ)": -0.27, "ωB97M-V": -0.08, "spread": "0.28 eV (78%)"}, "reaction_energy_eV": {"r²SCAN+rVV10": -0.99, "rev-vdW-DF2": -0.76, "optB88-vdW": -0.91, "HSE06-D3(BJ)": -1.02, "ωB97M-V": -0.86, "spread": "0.26 eV (26%)"}, "vibrations": "calculated", "log10_prefactor_per_second_at_250_C": 12.6, "notes_on_the_results": {"doubts": ["By r²SCAN+rVV10 at 250 °C its product mostly falls back, so its rate rests on the assumed further step, and would be higher if that is quicker.", "Its reaction energy is that of a lower form of the product, to which no way was calculated."]}}, "log10_rate_of_the_fastest_reaction_per_site_per_second": {"r²SCAN+rVV10": [-5.0], "rev-vdW-DF2": [-4.0, -5.7, -6.8], "optB88-vdW": [-3.4, -4.3, -5.6], "HSE06-D3(BJ)": [-2.0, -3.2, -4.7], "ωB97M-V": [-4.2, -4.6, -5.8]}, "other_reactions": [{"equation": "butanal → butanal*, bound by its C and its O", "r²SCAN+rVV10": {"reaction_energy_eV": -0.92}, "notes_on_the_results": {"doubts": ["At 250 °C its product mostly falls back."]}}, {"equation": "O–H* + butanal → O–(butanal·H)*", "r²SCAN+rVV10": {"reaction_energy_eV": -0.75}, "notes_on_the_results": {"doubts": ["At 250 °C its product mostly falls back.", "A neighbouring proton served, and at the path's end its group hasn't got the reacting group's own in return."]}}]}}, "inhibitor_layers": {"Ru(0001)": {"form": "a layer of C₄H₇O from butanal, held by C–Ru and O–Ru bonds (butanal → C₄H₇O* + ½ H₂)", "molecules_in_the_cell": 6, "molecules_per_nm2": 3.8, "height_Å": 4.8, "bonds_to_the_face": {"C–Ru": {"for_each_molecule": 3.0, "mean_Å": 2.32}, "O–Ru": {"for_each_molecule": 1.5, "mean_Å": 2.18}}, "share_of_the_face_hidden_from_above": 0.96, "widest_opening_from_above_Å": 0.7, "widest_opening_with_one_missing_Å": 2.8, "energy_of_adding_the_first_eV": {"r²SCAN+rVV10": -1.62, "rev-vdW-DF2": -1.35, "optB88-vdW": -1.27, "spread": "0.35 eV (22%)"}, "loss_by_H₂O": {"equation": "C₄H₇O* + H₂O → butanal + OH*", "doubts": ["Some of these results are doubtful; see the notes after them."], "top_eV": {"rev-vdW-DF2": 0.17, "optB88-vdW": 0.21}, "reaction_energy_with_the_by_product_in_the_gas_eV": {"rev-vdW-DF2": 0.55, "optB88-vdW": 0.58}, "vibrations": "calculated", "log10_rate_per_molecule_per_second": {"optB88-vdW": [-0.5]}, "notes_on_the_results": {"doubts": ["This is of H₂O's binding. The face has rearranged under the bound molecule, in that 1 of its Ru–O bonds parted. The binding includes that, and no barrier to it was searched for.", "The layer is crowded, in that its weakest molecule gains 0.3 eV less than a lone one in r²SCAN+rVV10. Any one molecule's loss can relieve that, so a fast loss may only thin the layer."]}}}, "HfO₂": {"no_layer": "No layer was built, since by r²SCAN+rVV10 the whole molecule leaves within a second even at 100 °C, and no reaction that was found would leave a lasting product within an hour at 1 kPa and up to 400 °C."}}, "precursor_on_a_full_layer": {"Ru(0001)": {"cell": "1.57 nm², with 172 atoms in the slab and its layer, 2×2 k-points and a cutoff of 540 eV", "not_searched": ["The clean face's reaction HfCp₂Me₂ → Hf(C₅H₅)₂Me* + Me* wasn't searched here.", "The products of scission of its Hf–C₅H₅ bond didn't keep their bonds as DFT relaxed them."], "whole_molecule": {"shortest_distances_Å": {"its H to an inhibitor's H": 2.19}, "height_of_its_Hf_above_the_undisturbed_layer's_highest_heavy_atom_Å": 2.5, "bader_charge_of_the_bound_molecule_e": 0.01, "binding_energy_eV": {"r²SCAN+rVV10": -0.72, "rev-vdW-DF2": -0.61, "optB88-vdW": -0.86, "spread": "0.25 eV (35%)"}, "vibrations": "estimated", "desorption": {"log10_prefactor_per_second_at_250_C": 17.8, "log10_rate_constant_per_second": {"r²SCAN+rVV10": [10.5, 11.9, 12.8], "rev-vdW-DF2": [11.8, 13.0, "at once"], "optB88-vdW": [8.8, 10.6, 11.7], "spread": [3.0, 2.4, null]}}}, "fastest_reaction_by_r²SCAN+rVV10_at_250_C": {"equation": "[C₄H₇O]* + HfCp₂Me₂ → Me* + [C₄H₇O]Hf(C₅H₅)₂Me*, where the inhibitor's group is in square brackets", "doubts": ["Some of these results are doubtful; see the notes after them."], "sort": "an attack at the O that anchors the inhibitor, with a ligand going to the face's Ru", "lengths_at_its_top_Å": {"Hf–C, parting": 2.77, "Hf–O, forming": 2.48}, "barrier_eV": {"r²SCAN+rVV10": 0.9, "rev-vdW-DF2": 1.04, "optB88-vdW": 0.96, "spread": "0.14 eV (16%)"}, "top_eV": {"r²SCAN+rVV10": 0.17, "rev-vdW-DF2": 0.42, "optB88-vdW": 0.1, "spread": "0.32 eV (188%)"}, "reaction_energy_eV": {"r²SCAN+rVV10": -0.85, "rev-vdW-DF2": -0.68, "optB88-vdW": -0.98, "spread": "0.30 eV (35%)"}, "vibrations": "estimated", "log10_prefactor_per_second_at_250_C": 10.0, "notes_on_the_results": {"doubts": ["By r²SCAN+rVV10 at 250 °C its product mostly falls back, so its rate rests on the assumed further step, and would be higher if that is quicker."]}}, "log10_rate_of_the_fastest_reaction_per_site_per_second": {"r²SCAN+rVV10": [-6.5, -7.8, -9.1], "rev-vdW-DF2": [-9.4, -9.5, -10.5], "optB88-vdW": [-5.5, -6.5, -8.0], "spread": [3.9, 3.0, 2.5]}, "other_reactions": [{"equation": "HfCp₂Me₂ → C₁₂H₁₅Hf* + H*, by C–H scission", "doubts": ["Some of these results are doubtful; see the notes after them."], "r²SCAN+rVV10": {"reaction_energy_eV": 0.0}, "notes_on_the_results": {"doubts": ["The search moved inhibitors by up to 2.5 Å across the face, and the energies include that. No barrier to those moves was calculated, so the layer may block more than this shows."]}}]}}, "precursor_on_a_layer_with_one_molecule_missing": {"Ru(0001)": {"cell": "1.57 nm², with 160 atoms in the slab and its layer, 2×2 k-points and a cutoff of 540 eV", "doubts": ["Some of these results are doubtful; see the notes after them."], "not_searched": ["The clean face's reaction HfCp₂Me₂ → Hf(C₅H₅)₂Me* + Me* wasn't searched here.", "The products of scission of its Hf–C₅H₅ bond didn't keep their bonds as DFT relaxed them."], "whole_molecule": {"shortest_distances_Å": {"its H to the face's Ru": 2.23}, "height_of_its_Hf_above_the_undisturbed_layer's_highest_heavy_atom_Å": 0.5, "bader_charge_of_the_bound_molecule_e": 0.09, "binding_energy_eV": {"r²SCAN+rVV10": -1.02, "rev-vdW-DF2": -0.78, "optB88-vdW": -1.07, "spread": "0.29 eV (28%)"}, "vibrations": "estimated", "desorption": {"log10_prefactor_per_second_at_250_C": 17.8, "log10_rate_constant_per_second": {"r²SCAN+rVV10": [7.0, 9.1, 10.5], "rev-vdW-DF2": [9.9, 11.4, 12.4], "optB88-vdW": [6.4, 8.6, 10.0], "spread": [2.8, 2.4]}}}, "fastest_reaction_by_r²SCAN+rVV10_at_250_C": {"equation": "HfCp₂Me₂ → C₁₂H₁₅Hf* + H*, by C–H scission", "doubts": ["Some of these results are doubtful; see the notes after them."], "sort": "scission of one of its C–H bonds", "lengths_at_its_top_Å": {"C–H, parting": 1.58}, "barrier_eV": {"r²SCAN+rVV10": 0.31, "rev-vdW-DF2": 0.37, "optB88-vdW": 0.52, "spread": "0.21 eV (68%)"}, "top_eV": {"r²SCAN+rVV10": -0.7, "rev-vdW-DF2": -0.41, "optB88-vdW": -0.55, "spread": "0.29 eV (41%)"}, "reaction_energy_eV": {"r²SCAN+rVV10": -1.23, "rev-vdW-DF2": -0.88, "optB88-vdW": -1.03, "spread": "0.35 eV (28%)"}, "vibrations": "estimated", "log10_prefactor_per_second_at_250_C": 11.1, "notes_on_the_results": {"doubts": ["By r²SCAN+rVV10 at 250 °C its H could return within a second, so its rate holds only if that H is carried off.", "Its saddle wasn't followed down to the reactants and the products."]}}, "log10_rate_of_the_fastest_reaction_per_site_per_second": {"r²SCAN+rVV10": [4.0], "rev-vdW-DF2": [3.1, 2.0, 1.2], "optB88-vdW": [3.2]}, "notes_on_the_results": {"doubts": ["The search moved inhibitors by up to 2.2 Å across the face, and the energies include that. No barrier to those moves was calculated, so the layer may block more than this shows."]}}}, "comparison": {"about": "These are calculated steps on ideal slabs, and no forecast of whether or where a film grows, even where the methods agree. A rule that we built on such steps called 22 of 50 published cases of selective deposition rightly (44%), where always saying “no selectivity” gets 25. What follows comes from the same states as the rates above. The precursor's uptake is how often an empty site gains it for at least a second. Where the bound molecule stays that long, every collision is assumed to count, less any that a calculated saddle before that state turns back. Otherwise it's the collisions times the chance of its likeliest reaction that leaves its central atom there. It has a range where a product can fall back or carry that atom off, or where the whole molecule, if it ignored its neighbours, would fill most sites but leaves within a second, as the further step that uses that state up takes a second or no time. Where r²SCAN+rVV10 has a by-product leave within that second, its calculated exit is the further step, and gives no range. By our own criterion the inhibitor stays where a lone molecule takes the layer's form within 100 s at 100 Pa, and then can't return to the gas within a second. A form that loses an H to a metal, or an acidic one to a bare metallic nitride's N or a metal's adsorbed O (whose hop to the metal is assumed), stays instead unless it's over 0.2 eV uphill in free energy, with that H adsorbed or gone as H₂ at 0.1 Pa, and always where we lack the H's energy. The layer is then taken to be complete, unless heat removes one of its molecules, or takes one over the top of a scission on a metal (other than a β hydrogen's), within a second, which may only thin it, and the precursor then has no rate. Nor has it where a form that wouldn't last crosses such a top, or loses one of two fragments other than H, sooner than it returns to the gas. Otherwise, where no form stays the surface is taken to be clean, though a few molecules may still break there, and where only another form does, whose layer wasn't calculated, the precursor has no rate. A layer is full by our own cut-off on what a further molecule gains, and a missing molecule's site is as it was before the inhibitor came. Further bonds, cross-links and reactions of a molecule's leftover ligands are left out, and only a few sorts of loss were searched. A form that has given off a by-product is assumed not to return, though on a hydroxylated oxide it might, by taking a neighbouring OH's proton.", "the_inhibitor's_fate": {"Ru(0001)": {"note": "These leave out its decomposition, which has no calculated rate.", "r²SCAN+rVV10": ["stays unless it decomposes", "stays unless it decomposes", "stays unless it decomposes"], "rev-vdW-DF2": ["stays unless it decomposes", "stays unless it decomposes", "stays unless it decomposes"], "optB88-vdW": ["stays unless it decomposes", "stays unless it decomposes", "stays unless it decomposes"]}, "HfO₂": {"r²SCAN+rVV10": ["doesn't stay", "doesn't stay", "doesn't stay"], "rev-vdW-DF2": ["doesn't stay", "doesn't stay", "doesn't stay"], "optB88-vdW": ["doesn't stay", "doesn't stay", "doesn't stay"], "HSE06-D3(BJ)": ["doesn't stay", "doesn't stay", "doesn't stay"], "ωB97M-V": ["doesn't stay", "doesn't stay", "doesn't stay"]}}, "log10_of_the_precursor's_uptake_on_Ru(0001)_over_that_on_HfO₂": {"without the inhibitor": {"r²SCAN+rVV10": [1.8, 2.7, 3.3], "rev-vdW-DF2": [3.8, 4.3, 4.7], "optB88-vdW": ["0.0 to 1.5", 2.5, 3.1], "spread": [3.8, 1.8, 1.6]}}, "at_250_C": {"without the inhibitor": "By r²SCAN+rVV10, on Ru(0001) the precursor binds by 2.0 eV and stays, and is assumed to be taken up at every collision, which is an upper limit, as any barrier on its way in is left out. On HfO₂ the precursor is taken up by reacting (O–H* + HfCp₂Me₂ → O–Hf(C₅H₅)₂Me* + CH₄), at about 10^1 s⁻¹. Its calculated uptake is at least tenfold faster on Ru(0001) by all 3 methods. It's over 1 s⁻¹ on both by r²SCAN+rVV10 and optB88-vdW."}}}